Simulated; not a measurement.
{"formula": "VCoRuIr", "space_group": "Pmmm", "property": "magnetic ordering temperature, exchange couplings and magnons", "method": {"name": "r²SCAN linear response, with a classical Monte Carlo", "program": "The DFT code and UppASD 6.0.2"}, "notes": ["The spins are turned slightly, with all the electrons free to relax, and the energy is mapped on E = −Σ J e·e over pairs of unit vectors, so a positive J favours parallel spins.", "The model leaves out anisotropy, which can hold a collinear order against a small gain.", "The Curie–Weiss temperature is much rougher than an ordering temperature, and can have the wrong sign where couplings compete.", "A coupling's neighbours are the number of such pairs that an atom of its first site has, on average.", "The values leave out spin–orbit coupling.", "The remaining notes are on the crystal's structure and ground state.", "r²SCAN puts the magnetic metals Cr, Fe and Co too low in energy beside many of their compounds, so one that has been made can seem unstable, most of all where that element is among its competing phases.", "r²SCAN can give a metal moments that are too large, or that the real one lacks, and can choose the wrong order."], "caution": "Some of these results are doubtful; see the notes after them.", "structure": {"cell": {"a": 3.596, "b": 3.762, "c": 3.779}, "sites": [["V", "1a", 0, 0, 0], ["Co", "1g", 0, 0.5, 0.5], ["Ru", "1f", 0.5, 0.5, 0], ["Ir", "1d", 0.5, 0, 0.5]], "relaxed_in": "r²SCAN", "starting_structure": "a calculated one from the Alexandria database"}, "values": {"neel_temperature_K": null, "mean_field_temperature_K": null, "curie_weiss_temperature_K": 229, "model_keeps_the_order": false, "magnon_bandwidth_meV": null, "mean_spins_with_what_they_induce_μB": {"Co": 1.19}, "chief_couplings": [{"pair": "Co–Co", "distance_Å": 3.6, "neighbours": 2, "spins": "parallel", "J_meV": 25.4}, {"pair": "Co–Co", "distance_Å": 3.76, "neighbours": 2, "spins": "opposed", "J_meV": 7.9}, {"pair": "Co–Co", "distance_Å": 3.78, "neighbours": 2, "spins": "opposed", "J_meV": 3.8}, {"pair": "Co–Co", "distance_Å": 5.21, "neighbours": 4, "spins": "opposed", "J_meV": -9.1}, {"pair": "Co–Co", "distance_Å": 5.21, "neighbours": 4, "spins": "opposed", "J_meV": -2.6}, {"pair": "Co–Co", "distance_Å": 5.33, "neighbours": 4, "spins": "parallel", "J_meV": -1.5}, {"pair": "Co–Co", "distance_Å": 7.19, "neighbours": 2, "spins": "parallel", "J_meV": 4.0}, {"pair": "Co–Co", "distance_Å": 8.12, "neighbours": 8, "spins": "opposed", "J_meV": 2.1}]}, "ground_state": {"method": "r²SCAN", "program": "dft", "energy_above_hull_meV_per_atom": 67, "magnetic_order": "antiferromagnetic"}, "notes_on_the_results": {"notes": ["In this calculation it is a metal.", "All of one atom's couplings add up to: Co +67.8 meV. In such a sum each counts as positive where it favours this order. The model fades them out between 12 and 24 Å, and each sum is of the faded ones, though the chief couplings are given whole. In the model, parallel spins lie 4.3 meV per spin above this order, with the structure held.", "Cooled in UppASD, the model ends in another collinear order, 22 meV per spin below this order. That gain is 39.1% of the cooled state's energy. In that state the Co–Co pairs at 5.21 Å that are opposed in this order have a mean cosine of 0.00, and the Co–Co pairs at 6.43 Å that are parallel in this order have a mean cosine of −1.00.", "In a classical Monte Carlo (UppASD) the cooled state orders at 339 K, against 431 K in mean field. Since that state isn't the collinear order that was calculated, neither of its temperatures is given as a value. Couplings from small turns may not hold so far from the calculated order, so they suggest only that turning some spins would lower it. Moments this small change their size as they turn, which the model leaves out, so the temperatures may be wrong by a factor of two or more.", "The response is on a k-mesh of 1,000 points, with a smearing of 0.1 eV.", "A metal's distant couplings converge slowly. In our test on 142 metals of up to 16 atoms, by the force theorem, a k-mesh 1.5 times as fine, with the couplings faded out by 36 Å, changed the mean-field temperature by a median 1%. It changed those stiffnesses and magnon speeds that we would give as values by a median 3%, and one in ten by over 14%, and it reversed the order's stability against small turns in 9 of the metals."]}, "run_times": {"this_property": ["r²SCAN single point (8 atoms, 144 k-points, spin-polarised, light settings): 10 s on 4 vCPUs (AMD EPYC).", "r²SCAN single point with exchange couplings (8 atoms, 1,000 k-points, spin-polarised): 23 min on 8 vCPUs (Intel Xeon).", "UppASD, classical Heisenberg Monte Carlo temperature scan with the model's ground state (2 spins and 1,132 couplings per cell, supercells of some thousands of spins): 6.2 min on 4 vCPUs (AMD EPYC).", "Together these used 3.5 vCPU-hours."]}}